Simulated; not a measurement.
{"fragment": "(CH3)3CNH2", "formula": "C4H11N", "covered_by": "(MeCp)*, 3 in the cell, or 1.9 a nm²", "abbreviations": {"MeCp": "methylcyclopentadienyl, C6H7"}, "face": "Ru(0001)", "about": "Part of a network of reactions for the thermal atomic layer deposition of Ru on itself. The slab was cut from the crystal at rev-vdW-DF2's lattice (a = 2.711, c = 4.276 Å), and is 6.4 Å thick, with its lowest 50% of atoms held. In rev-vdW-DF2's tests of this slab with Cl, CO and an adatom, a finer k-mesh than the energies' moved an energy of adsorption by up to 0.01 eV (0.5%), a wider cell (where the site was the same) by 0.01 eV (0.6%), and more held layers by 0.07 eV (3.3%), where the percentages are of those energies' mean size.", "method": "Plane-wave PAW DFT in our DFT code. rev-vdW-DF2 made the structures and vibrations, from starts that learned potentials proposed, and r²SCAN+rVV10, optB88-vdW and RPBE are single points on those structures. optB88-vdW is close kin to rev-vdW-DF2, so their agreement shows little. RPBE has no dispersion, so it binds large fragments too weakly, to the slab and to each other. A star marks what is adsorbed. Energies are electronic, with no zero-point energy unless they say so. PET-MAD ran with D3 dispersion. The slab is Ru100, with its lowest 50 atoms held, in a cell of 1.59 nm² by 25 Å, with a dipole correction. Its k-mesh is 2×2 shifted for structures and 3×3 shifted for energies, which are extrapolated from a Gaussian smearing of 0.2 eV. Each energy had a search for lower electronic states. rev-vdW-DF2's also tested for a magnet, and the other methods have spin only where it found one. In a bond or a structure the slab's atoms are marked (s) and the layer's (l), and z is from the slab's highest atom under the layer alone. Atoms count as bonded within 1.22 times the sum of their covalent radii plus 0.1 Å, and hollows of different stacking aren't told apart. Wavenumbers are with the slab held still, so by the reduced mass the stretch of a bond to one of its atoms is too low, by up to about half where that atom is much the lighter. The layer is held still too, so the stretch of a heavy atom's bond to one of its light atoms can be several times too low. The layer's copies are spectators, and whatever the equation names is added to them. Every structure has that same count, which stay whole on the slab but are arranged anew, and its energy is taken against the layer alone, as its own search arranged it, which needn't be the lowest way. What is added can squeeze the spectators into the rest of a small cell, which can cost more than on a wide face at this coverage. Only a metal atom that is added, bare or in a complex, may bond to spectators, and not if one of its ligands is their like. Any other bond to one counts as another species, and so as another step. Whether such a layer would form, or last at a process's temperature, isn't tested here.", "the_layer_alone_in_rev-vdW-DF2": {"copies_by_their_bonds": {"C to 1 Ru (×5)": 2, "C to 1 Ru (×4); C to 2 Ru": 1}}, "known_errors": ["Against 9 binding energies of H, O and small molecules on Ru, Rh and Ir, derived from measurements, the mean absolute error was 0.33 eV (29% of the mean size) in rev-vdW-DF2, 0.49 (43%) in r²SCAN+rVV10, 0.33 (29%) in optB88-vdW and 0.29 (25%) in RPBE. In rev-vdW-DF2, all of them were too strong. RPBE's error is mostly that of NH₃ and two alkanes, which it binds too weakly or not at all. In rev-vdW-DF2, 7 differences between them of over 0.2 eV (0.61 on average) were 25% off, and 100% had the right sign. So rev-vdW-DF2 missed our pass mark (0.2 eV and 25%, with differences under 50% off and 85% right in sign). Trends between faces are barely tested. No measured case had a halogen, a precursor or a large ligand, or was on Mo or a compound.", "That check is of clean faces. Among spectators only two values were checked, water's binding among O on Ru and CO's barrier to burning among O on Rh (with 0.44 of a layer, against the measured 0.5), and the mean absolute error was 0.18 eV (20% of the mean size) in rev-vdW-DF2, 0.33 (37%) in r²SCAN+rVV10, 0.18 (21%) in optB88-vdW and 0.27 (30%) in RPBE. These are too few for a pass.", "A lower arrangement may exist. A fragment that is no step's reactant has seldom had such a start.", "Of 161 random states and tops on covered faces, a search twice as long from another seed found one lower by over 0.1 eV for 29 (18%), by 1.12 eV at most, and only a higher one for 25. It found one for 1 of the 2 that had none.", "In 14 random cases with no spin in the narrower cells, VASP's r²SCAN+rVV10 gave the saddles' heights over their two ends within 0.008 eV of this program's on average (1.0% of their mean size), and 0.04 eV at worst."], "search": "The learned potential PET-MAD relaxed 73 starts, and then 32 changes to the lowest. Another learned potential relaxed the lowest again. DFT relaxed 4 of the proposed structures.", "reaction": "(CH3)3CNH2(g) → (CH3)3CNH2*", "its_energy_eV": {"covered": {"rev-vdW-DF2": -1.12, "r²SCAN+rVV10": -1.27, "optB88-vdW": -1.24, "RPBE": 0.11, "range": "1.38 eV, 148% of their mean size (0.15 eV without RPBE)", "signs": "differ, but only by RPBE's"}, "clean": {"rev-vdW-DF2": -1.44, "r²SCAN+rVV10": -1.65, "optB88-vdW": -1.48, "RPBE": -0.3}}, "rise_from_the_clean_face_eV": {"rev-vdW-DF2": 0.32, "r²SCAN+rVV10": 0.38, "optB88-vdW": 0.25, "RPBE": 0.41, "range": "0.16 eV, 47% of their mean size (0.13 eV without RPBE)", "signs": "agree"}, "in_rev-vdW-DF2": {"bonded": "N to 1 Ru", "bonded_on_the_clean_face": "N to 1 Ru", "bonds_to_the_slab_Å": {"N14–Ru(s)": [2.25]}, "own_bonds_Å": {"C1–C5": 1.54, "C5–C6": 1.52, "C5–C10": 1.53, "C5–N14": 1.5}, "bader_charge_e": 0.07, "bader_charges_e": {"C1": 0.02, "C5": 0.32, "C6": 0.01, "C10": 0.01, "N14": -0.96}, "work_function_eV": {"the_layer_alone": 3.84, "with_it": 3.41}, "wavenumbers_cm-1": "42 48 57 99 128 186 227 271 286 321 355 392 429 513 551 733 860 905 915 926 980 985 1052 1095 1173 1228 1294 1337 1345 1371 1397 1409 1411 1428 1444 1451 1541 2836 2871 2927 2950 2957 2992 2996 2998 3009 3260 3329", "to_the_nearest_spectators_Å": ["H16–H(l) 2.42", "H15–H(l) 2.50", "H9–H(l) 2.55"], "structure_Å": "C1 0.00 0.00 4.65; H2 0.02 0.66 5.53; H3 -0.94 -0.57 4.67; H4 0.83 -0.71 4.73; C5 0.12 0.82 3.35; C6 1.44 1.58 3.32; H7 1.51 2.26 4.19; H8 1.54 2.18 2.40; H9 2.30 0.88 3.36; C10 -1.06 1.78 3.23; H11 -1.09 2.46 4.10; H12 -0.97 2.39 2.31; H13 -2.02 1.24 3.18; N14 0.08 -0.15 2.20; H15 0.87 -0.81 2.30; H16 -0.77 -0.72 2.28; Ru(s) 0.11 0.11 -0.04; H(l) -0.79 -3.12 2.64; H(l) 2.02 -2.96 2.84; H(l) 4.63 1.35 2.46"}, "notes": ["Some of the clean face's values are from a cell of another width."], "run_times": ["a search for a fragment's layers with the learned potential PET-MAD (217 atoms): 6,153 s on 16 vCPUs (AMD EPYC).", "anneals by molecular dynamics, and relaxations with a learned potential, and not DFT (139 atoms): 61 s on one shared H100.", "relaxations with a learned potential, and not DFT, 2 runs (139 to 155 atoms): 2 s each on one shared H100.", "rev-vdW-DF2 relaxation of a slab in our DFT code, 8 runs (139 to 155 atoms): 289 to 749 s each on 16 vCPUs (AMD EPYC).", "rev-vdW-DF2 single point on a slab in our DFT code, with a search for lower electronic states, 3 runs (139 to 155 atoms): 61 to 1,243 s each on 16 vCPUs (AMD EPYC).", "a search for a fragment's poses with the learned potential PET-MAD (116 atoms): 797 s on 16 vCPUs (AMD EPYC).", "a search for a fragment's poses among spectators with the learned potential PET-MAD (155 atoms): 871 s on 16 vCPUs (Intel Xeon).", "r²SCAN+rVV10 single point on a slab in our DFT code, with a search for lower electronic states, 2 runs (139 to 155 atoms): 420 to 630 s each on 16 vCPUs (AMD EPYC).", "optB88-vdW single point on a slab in our DFT code, with a search for lower electronic states, 2 runs (139 to 155 atoms): 117 to 479 s each on 16 vCPUs (AMD EPYC, Intel Xeon).", "RPBE single point on a slab in our DFT code, with a search for lower electronic states, 2 runs (139 to 155 atoms): 131 to 277 s each on 16 vCPUs (AMD EPYC, Intel Xeon).", "rev-vdW-DF2 force constants of an adsorbate by finite differences in our DFT code, 3 runs (155 atoms): 1,132 to 1,643 s each on 16 vCPUs (AMD EPYC, Intel Xeon)."]}